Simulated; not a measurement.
{"formula": "Cs2OsCl2F4", "space_group": "Fmmm", "property": "relaxed structure and formation energy", "method": {"name": "r²SCAN+rVV10", "program": "dft"}, "notes": ["A learned potential took the relaxation's first steps, and DFT finished it. No distortion of lower symmetry was looked for, except any that an order of spins or orbitals brings, so the crystal may be unstable against one.", "The values with spin–orbit coupling rest on a further run, with no atom moved and the spins started along c. All the others leave it out.", "The hull is built from a list of measured and predicted phases of these elements, in the same method. Most of those were relaxed by a learned potential and then loosely by DFT, which in a few left the potential's cell as it was.", "In our tests the cohesive energies of 22 transition metals missed by 0.4 eV per atom on average, and a compound carries its elements' errors in proportion.", "A label such as F1 counts that element's sites, in the structure's order.", "The formation energy is relative to bcc Cs, hcp Os, Cl₂ molecules and F₂ molecules.", "Our list of phases has no other structure of this formula, so none was compared.", "Its gap is called direct or indirect in the zone of the magnetic cell, which is twice as large as the crystal's primitive cell and folds its bands.", "Without a U, the gap in r²SCAN+rVV10 of a compound with moments on an open d shell can be several times too narrow.", "The magnetic orders were compared without spin–orbit coupling, which is strong on Os, and can change which is lowest.", "r²SCAN+rVV10 can choose the wrong magnetic order, or give one to a crystal that really has none."], "caution": "Some of these results are doubtful; see the notes after them.", "values": {"formation_energy_eV_per_atom": -2.225, "energy_above_hull_meV_per_atom": 9, "cohesive_energy_eV_per_atom": 4.04, "band_gap_eV": 0.61, "gap_is_direct": false, "least_direct_gap_eV": 0.65, "density_g_per_cm3": 5.02, "volume_Å3_per_atom": 22.16, "magnetic_order": "antiferromagnetic", "kind_of_order_is_decided_in_this_method": true, "net_moment_μB_per_formula_unit": 0.0, "formation_energy_with_spin_orbit_eV_per_atom": -2.235, "band_gap_with_spin_orbit_eV": 0.68, "dimensions_of_bonding": 3, "is_polar": false, "nearest_neighbours_Å": {"Os–F": 1.91, "Os–Cl": 2.34, "Cs–F": 3.2}, "neighbours": {"Cs": "8 F (4 at 3.20 and 4 at 3.31 Å) and 4 Cl at 3.49 Å [distorted CsF₈Cl₄ cuboctahedron]", "Os": "4 F (2 at 1.91 and 2 at 1.98 Å) and 2 Cl at 2.34 Å [OsF₄Cl₂ octahedron]", "Cl": "1 Os at 2.34 Å and 4 Cs at 3.49 Å", "F1": "1 Os at 1.91 Å and 4 Cs at 3.31 Å", "F2": "1 Os at 1.98 Å and 4 Cs at 3.20 Å"}, "lowest_mixture_of_other_formulas": [{"formula": "Cs2OsF6", "space_group": "P-3m1", "share_of_atoms": 0.667, "formation_energy_eV_per_atom": -2.573, "structure_is_by_analogy": true}, {"formula": "Cs2OsCl6", "space_group": "I4/mmm", "share_of_atoms": 0.333, "formation_energy_eV_per_atom": -1.555, "structure_is_by_analogy": true}], "energy_above_that_mixture_meV_per_atom": 9}, "structure": {"cell": {"a": 8.265, "b": 9.498, "c": 10.163}, "sites": [["Cs", "8f", 0.25, 0.25, 0.25], ["Os", "4a", 0, 0, 0], ["Cl", "8g", 0.2833, 0, 0], ["F", "8h", 0, 0.2015, 0], ["F", "8i", 0, 0, 0.1949]], "relaxed_in": "r²SCAN+rVV10", "before_relaxation": {"source": "a calculated one from the Alexandria database", "space_group": "I4/mmm", "cell": {"a": 7.132, "c": 8.922}, "sites": [["Cs", "4d", 0, 0.5, 0.25], ["Os", "2a", 0, 0, 0], ["Cl", "4e", 0, 0, 0.2636], ["F", "8h", 0.1958, 0.1958, 0]]}}, "notes_on_the_results": {"notes": ["The crystal's relaxation began in space group I4/mmm with 9 atoms in the primitive cell, and didn't keep that symmetry.", "By the formula's charges, its Os has four 5d electrons, and in an octahedron spin–orbit coupling usually leaves such an ion with no moment (J = 0). So the real crystal may well have no moments on Os, and no order of them. In our tests K₂OsBr₆ and Ba₂YIrO₆ kept their moments even with the coupling, though both are really non-magnetic (Warzanowski et al., doi:10.1103/PhysRevB.108.125120, 2023; and Hammerath et al., arXiv:1707.06027, 2017)."], "on_the_method": {"known_error": "On compounds with a large volume per atom in our tests, it missed measured formation enthalpies by 0.06 eV per atom and volumes by 1.7% on average. Its competing phases and elements may have used any of our builds. Put on one zero, their energies agreed within 0.13 meV per atom in nine of ten, but about one magnetic run in fifty ended in another state."}}, "run_times": {"relaxation_and_ground_state": ["The learned potential PET-MAD, first guess at the structure, which DFT may not use (9 atoms): 12 s on 4 vCPUs (Intel Xeon).", "r²SCAN+rVV10 single point, 11 runs (spin-polarised): from 22 s (9 atoms, 75 k-points, light settings) to 46 s (18 atoms, 48 k-points, light settings) on 4 vCPUs (Intel Xeon), summing to 5.9 min.", "r²SCAN+rVV10 single point (9 atoms, 432 k-points, spin-polarised): 16 s on 16 vCPUs (Intel Xeon).", "r²SCAN+rVV10 relaxation (9 atoms, 192 k-points, spin-polarised, 7 steps): 70 s on 16 vCPUs (Intel Xeon).", "r²SCAN+rVV10 single point, 3 runs (9 atoms, light settings): from 8 s (5×5×5 k-mesh) to 11 s (75 k-points, spin-polarised) on 4 vCPUs (Intel Xeon), summing to 30 s.", "r²SCAN+rVV10 single point, 10 runs (spin-polarised): from 6 s (18 atoms, 64 k-points, light settings) to 87 s (36 atoms, 64 k-points, light settings) on 16 vCPUs (Intel Xeon), summing to 2.8 min.", "r²SCAN+rVV10 relaxation, 5 runs (spin-polarised): from 13 s (18 atoms, 63 k-points, 2 steps) to 30 s (18 atoms, 63 k-points, 6 steps) on 16 vCPUs (Intel Xeon), summing to 1.8 min.", "r²SCAN+rVV10 single point with band energies, 3 runs (18 atoms, spin-polarised): from 17 s (32 k-points, bands at 11 k-points) to 37 s (108 k-points, bands at 40 k-points) on 16 vCPUs (Intel Xeon), summing to 77 s.", "r²SCAN+rVV10+SOC single point with band energies (18 atoms, 32 k-points, bands at 11 k-points): 36 s on 16 vCPUs (Intel Xeon).", "Together these used 2.5 vCPU-hours."]}}